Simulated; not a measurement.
{"formula": "YN", "space_group": "Fm-3m", "property": "the band gap in LAK, TASK, mTASK or HLE17, semilocal stand-ins for a hybrid", "method": {"name": "a meta-GGA made for gaps, starting from the crystal as relaxed in r²SCAN", "program": "VASP 6.6.1", "settings": {"functional": "TASK"}, "run_in": "TASK", "in_general": "Each meta-GGA is self-consistent on the ground state's structure and magnetic order, without spin–orbit coupling. In our tests against measured gaps, mean errors for s–p semiconductors and wide-gap insulators were: TASK +0.1 and −0.5 eV, mTASK +0.4 and +0.5, LAK −0.2 and −2.4, HLE17 −0.3 and −1.7, and r²SCAN −0.6 and −2.5. All were low for oxides with empty d shells, and TASK averaged −0.7 in oxides and fluorides. VASP gives the levels, and our own scripts find the band edges. Any check in GPAW calls Libxc through a wrapper of our own for LAK and HLE17, and makes some of its PAW files afresh."}, "values": {"band_gap_in_TASK_in_eV": 1.14, "excess_of_the_least_direct_gap_over_the_band_gap_in_TASK_in_eV": 0.42}, "structure": {"cell": {"a": 4.896}, "sites": [["Y", "4a", 0, 0, 0], ["N", "4b", 0.5, 0.5, 0.5]], "relaxed_in": "r²SCAN", "starting_structure": "a measured one from the Crystallography Open Database"}, "notes_on_the_results": {"notes": ["Band gap in TASK, by VASP, on the structure that r²SCAN gave: 1.14 eV, indirect, from Γ to X. The least direct gap is 1.56 eV, at X.", "Band gap in r²SCAN itself, by our DFT code in the ground state: 0.58 eV, indirect, from Γ to X."]}, "run_times": {"this_calculation": ["VASP, TASK ground state and band-edge search (2 atoms, 9×9×9 k-mesh): 31 s on 16 vCPUs (AMD EPYC)."]}}